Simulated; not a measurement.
{"formula": "Na2ScNpS4", "space_group": "P2/m", "property": "a calculation that gave no result", "of": {"calculation": "an absorption spectrum", "settings": {"gap": "HSE06", "wavelength": 589, "thickness": 500}}, "method": {"name": "an absorption spectrum, for the crystal as relaxed in r²SCAN", "program": "dft"}, "notes": ["The remaining notes are on the crystal's structure and ground state.", "A partly filled 5f shell has several states in r²SCAN, and a calculation can end in one that is up to 0.1 eV per atom above the lowest, with another gap and another ranking of the magnetic orders.", "The ground state's moments on neptunium are the spins alone, without the orbital moments that spin–orbit coupling brings. The real moments on neptunium, and their order, may be quite different, or they may vanish.", "With spin–orbit coupling a gap in r²SCAN is usually too narrow, so it needn't be nearer the real one than the gap without.", "r²SCAN can choose the wrong magnetic order, or give one to a crystal that really has none."], "caution": "The crystal's structure or ground state is in some doubt; see the notes after the results.", "structure": {"cell": {"a": 6.813, "b": 3.928, "c": 6.988, "beta": 108.93}, "sites": [["Na", "1a", 0, 0, 0], ["Na", "1e", 0.5, 0.5, 0], ["Sc", "1f", 0, 0.5, 0.5], ["Np", "1g", 0.5, 0, 0.5], ["S", "2m", 0.2254, 0, 0.7212], ["S", "2n", 0.2392, 0.5, 0.2711]], "relaxed_in": "r²SCAN", "starting_structure": "a calculated one from the Alexandria database"}, "ground_state": {"method": "r²SCAN", "program": "dft", "energy_above_hull_meV_per_atom": 25, "magnetic_order": "ferromagnetic", "kind_of_order_is_decided_in_this_method": false}, "notes_on_the_results": {"notes": ["The electrons settled in another state when the spectrum was calculated.", "The remaining notes are on the crystal's structure and ground state.", "The magnetic order is undecided, since the states that were compared may fill their orbitals differently.", "In r²SCAN, a gap as narrow as this crystal's is often half the real one, or less."]}, "run_times": {"this_calculation": ["r²SCAN single point with independent-particle optics, 2 runs (8 atoms, 240 k-points, spin-polarised): 22 s (1 k-point for the optics, 28 empty bands) and 3.2 min (51 empty bands, k·p interpolation between the k-points) on 16 vCPUs."]}}